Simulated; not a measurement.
{"series": "Loss of NH2Me from M(NMe2)4(NH2Me) as a neutral molecule, in the gas", "what_changes": "the central atom, M", "about": "These values are gathered from the members' own records, and the series may have further members that aren't given here. A pair of members is compared in the methods that have both. The methods disagree on it if two put it in opposite orders, each by more than any stated margin, and it's otherwise too close to tell if one is within that margin. Signs are counted likewise. A percentage is null where the mean size is within the margin. Agreement between methods doesn't show that they're right.", "quantities": [{"quantity": "the reaction's enthalpy at 298 K, in kJ/mol", "methods_and_checks": ["Single points, in Gaussian bases, on PBE0-D3(BJ) structures, with shared vibrational and spin–orbit terms. CCSD(T) is in a triple-zeta basis, with MP2's correction to quadruple zeta. A member may never have been made. The check that follows covers only the members that are marked as within it. On 25 measured binding enthalpies of neutral ligands (mostly CO on transition metals, and amines and ethers on group 13), ωB97M-V is off by a mean of 13 kJ/mol (12%), and misses the marks that were set beforehand."], "members": [{"member": "Ti(NMe2)4(NH2Me)", "ωB97M-V": 23.4, "PBE0-D3(BJ)": 20.0, "r²SCAN-D4": 21.3, "ωB97M(2)": 25.5, "CCSD(T)": 28.5}, {"member": "Zr(NMe2)4(NH2Me)", "ωB97M-V": 56.6, "PBE0-D3(BJ)": 51.3, "r²SCAN-D4": 50.2, "ωB97M(2)": 54.6, "CCSD(T)": 56.9}], "agreement": {"margin": 4.0, "all methods": {"on_each_member's_sign": {"agree": 2, "disagree": 0}, "on_each_pair's_order": {"agree": 1, "disagree": 0}}, "PBE0-D3(BJ) against ωB97M-V": {"on_each_member's_sign": {"agree": 2, "disagree": 0}, "on_each_pair's_order": {"agree": 1, "disagree": 0}, "mean_difference": -4.35, "mean_absolute_difference_as_percent_of_the_mean_size": 10.9, "mean_absolute_difference_in_changes_between_members_as_percent_of_their_mean_size": 5.7}, "r²SCAN-D4 against ωB97M-V": {"on_each_member's_sign": {"agree": 2, "disagree": 0}, "on_each_pair's_order": {"agree": 1, "disagree": 0}, "mean_difference": -4.25, "mean_absolute_difference_as_percent_of_the_mean_size": 10.6, "mean_absolute_difference_in_changes_between_members_as_percent_of_their_mean_size": 13.0}, "ωB97M(2) against ωB97M-V": {"on_each_member's_sign": {"agree": 2, "disagree": 0}, "on_each_pair's_order": {"agree": 1, "disagree": 0}, "mean_difference": 0.05, "mean_absolute_difference_as_percent_of_the_mean_size": 5.1, "mean_absolute_difference_in_changes_between_members_as_percent_of_their_mean_size": 12.3}, "CCSD(T) against ωB97M-V": {"on_each_member's_sign": {"agree": 2, "disagree": 0}, "on_each_pair's_order": {"agree": 1, "disagree": 0}, "mean_difference": 2.7, "mean_absolute_difference_as_percent_of_the_mean_size": 6.7, "mean_absolute_difference_in_changes_between_members_as_percent_of_their_mean_size": 14.5}}}, {"quantity": "the length of the bond that breaks, in Å", "methods_and_checks": ["Relaxed in PBE0-D3(BJ), in the DFT code. On 33 measured gas-phase bond lengths, PBE0-D3(BJ) is off by a mean of 0.009 Å (0.5%), and passes the marks that were set beforehand."], "members": [{"member": "Ti(NMe2)4(NH2Me)", "PBE0-D3(BJ)": 2.42}, {"member": "Zr(NMe2)4(NH2Me)", "PBE0-D3(BJ)": 2.534}]}]}